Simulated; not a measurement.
{"formula": "Cu2WO4", "space_group": "P-1", "property": "point defect", "of": {"defect": "interstitial Cu"}, "method": {"name": "HSE06 supercell at one k-point, with the atoms held where r²SCAN left them after a search in PBEsol, and corrected for its size", "program": "VASP 6.6.1, with our DFT code for the band gap and the permittivities, and pydefect 0.10.1 for the correction", "known_error": "This sort of defect wasn't checked systematically, but donors' levels deeper than 0.1 eV were 0.3 eV from measured ones on average, and anion vacancies' 0.5 eV."}, "notes": ["Charges from +3 to −1 were calculated, in a supercell of 84 atoms whose images lie 10.1 Å apart. There, at one mean-value k-point, away from Γ, VASP relaxed ten defect structures with PBEsol, and then, with r²SCAN, the best at each charge that the defect held. A relaxation stops, often at its first step in the second functional, once it is predicted to gain under 4 meV more in the first or 8 meV in the second, and that gain is counted. One that runs out of steps may have up to 50 meV left. The size correction (after Kumagai and Oba) uses a static permittivity of 10.8 to 12.5 by axis.", "Each charge's spin was chosen in PBEsol, at a k-point that splits degenerate levels, so a higher one may be the true one. Only its likeliest places were calculated, so a lower one may have been missed. Only the nearest neighbours are listed, so longer bonds may be left out.", "The remaining notes are on the crystal's structure and ground state.", "r²SCAN binds monovalent Cu in oxides too weakly against divalent Cu and the metal, by about 0.1 eV for each Cu atom in our test against measurement. So it makes Cu₂O unstable against CuO and Cu, though the real one is stable.", "r²SCAN puts Cu's and Ag's filled d levels too high, so such a compound's gap is typically 0.8 to 1.5 eV too narrow, and can close."], "caution": "Some of these results are doubtful; see the notes after them.", "values": {"host_band_gap_eV": 2.34, "stable_charges": [1, 0], "transition_levels": [{"charges": "+1/0", "above_valence_band_eV": 1.59, "below_conduction_band_eV": 0.74}]}, "structure": {"cell": {"a": 5.861, "b": 7.89, "c": 8.142, "alpha": 110.19, "beta": 95.1, "gamma": 93}, "sites": [["Cu", "1a", 0, 0, 0], ["Cu", "1b", 0, 0, 0.5], ["Cu", "2i", 0.1283, 0.3617, 0.0481], ["Cu", "2i", 0.143, 0.2423, 0.3368], ["Cu", "2i", 0.2193, 0.7041, 0.4013], ["W", "2i", 0.3475, 0.638, 0.7747], ["W", "2i", 0.4913, 0.072, 0.8201], ["O", "2i", 0.1341, 0.6645, 0.6025], ["O", "2i", 0.1389, 0.5415, 0.8754], ["O", "2i", 0.2493, 0.0652, 0.6696], ["O", "2i", 0.2801, 0.8215, 0.2472], ["O", "2i", 0.2921, 0.9226, 0.9488], ["O", "2i", 0.4196, 0.2871, 0.0086], ["O", "2i", 0.4342, 0.1735, 0.2867], ["O", "2i", 0.489, 0.4536, 0.658]], "relaxed_in": "r²SCAN", "starting_structure": "a calculated one from the Materials Project"}, "ground_state": {"method": "r²SCAN", "program": "our DFT code", "energy_above_hull_meV_per_atom": 54, "magnetic_order": "none"}, "notes_on_the_results": {"notes": ["VASP then ran HSE06 on two of the defect's structures and on the perfect cell, with the atoms held. Those are the states that were stable in r²SCAN or might become so, and the hybrid hasn't tested any other charge. The valence-band top is the perfect cell's highest level, moved by r²SCAN's step from its k-point to the true top, and the gap of 2.3 eV is HSE06's by our DFT code. These values leave out spin–orbit coupling, which narrows the ground state's gap by 0.05 eV.", "As the Fermi level rises through the gap, the defect's charge goes from +1 to 0. (+1/0) lies 1.59 eV above the valence-band top and 0.74 eV below the conduction-band bottom. No negative state was found to be stable in the gap.", "Counting from the valence-band top, the study from r²SCAN's energies, in the same gap, has (+1/0) at 1.59 eV.", "At a charge of +1, it has 3 O at 1.93 to 2.15 Å. At a charge of 0, with one unpaired electron and 71% of the atoms' spin on one W, it has 2 O at 1.82 Å.", "At a charge of 0, HSE06 leaves a force of 1.3 eV/Å, net of any in the perfect cell, on an atom, so that state might gain up to some tenths of an eV by relaxing.", "Where Cu has a partly filled d or f shell, its levels are less sure, since its structures and spins are r²SCAN's, and a hybrid too can misplace such a shell. Not every starting structure settled in the search for a distortion that traps an electron at a charge of +1, so a lower state at a charge of 0 may have been missed.", "The remaining notes are on the crystal's structure and ground state.", "Learned potentials relaxed some other structures of this formula and put them higher, and DFT didn't calculate them, so one may still be lower."]}, "run_times": {"this_property": ["Our DFT code, r²SCAN single point (28 atoms, 36 k-points): 11 s on 16 vCPUs (AMD EPYC).", "Our DFT code, HSE06 single point with band energies (28 atoms, 48 k-points, bands at 4 k-points): 4.4 min on 32 vCPUs (AMD EPYC).", "Our DFT code, r²SCAN single point with band energies (28 atoms, 60 k-points, bands at 4 k-points): 11 s on 16 vCPUs (AMD EPYC).", "Our DFT code, r²SCAN DFPT Γ-point phonons, permittivity and Born charges with their ground state (28 atoms, 72 k-points, further k-points of its own for the field's response): 3.0 min on 16 vCPUs (AMD EPYC).", "pydefect, finite-size charge corrections, 15 runs: 2 to 9 s each on 4 vCPUs, summing to 50 s.", "Its runs, timed or not, include those on the perfect crystal, and the semilocal search for the defect's structures."]}}